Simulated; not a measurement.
{"formula": "Na2ZnCl4", "space_group": "Pnma", "property": "refractive index and optical absorption", "method": {"name": "r²SCAN by independent particles, moved to HSE06's gap, without excitons, local fields, phonons or spin–orbit coupling", "program": "our DFT code", "known_error": "In our tests on 54 crystals with direct gaps over 1.2 eV, it missed the refractive index measured below the gap by 3% on average, while Abbe numbers were about a quarter too high, and absorption near the edge was often only half the measured."}, "notes": ["The onsets rest on HSE06's gap, which is too narrow in such halides, and leave out excitons, which lower a real edge and so take back part of that error. In our tests on five, that gap lay from 1.5 eV under the measured edge of absorption to 0.3 above it.", "The remaining notes are on the crystal's structure and ground state.", "The gap of a halide in r²SCAN is typically 25 to 35% too narrow, by our tests."], "caution": "The crystal's structure or ground state is in some doubt; see the notes after the results.", "structure": {"cell": {"a": 13.672, "b": 8.025, "c": 6.385}, "sites": [["Na", "4a", 0, 0, 0], ["Na", "4c", 0.23, 0.25, 0.4912], ["Zn", "4c", 0.4085, 0.25, 0.9116], ["Cl", "4c", 0.0623, 0.25, 0.7322], ["Cl", "4c", 0.4085, 0.25, 0.2626], ["Cl", "8d", 0.1656, 0.5255, 0.2595]], "relaxed_in": "r²SCAN", "starting_structure": "a calculated one from the Materials Project"}, "values": {"refractive_index_at_long_wavelengths": 1.61, "electronic_permittivity": 2.59, "refractive_index_at_589_nm": 1.63, "refractive_index_at_589_nm_by_polarisation": {"along a": 1.62, "along b": 1.62, "along c": 1.64}, "birefringence_at_long_wavelengths": 0.019, "birefringence_at_589_nm": 0.02, "abbe_number": 46, "onset_of_direct_absorption_at_1_per_μm_eV": 6.17, "onset_above_band_gap_eV": 0.03, "onset_of_direct_absorption_at_10_per_μm_eV": 6.7, "direct_absorption_at_589_nm_per_μm": 0, "efficiency_of_an_ideal_solar_cell_0.5_μm_thick_by_direct_absorption_percent": 0.0}, "ground_state": {"method": "r²SCAN", "program": "our DFT code", "energy_above_hull_meV_per_atom": 0, "magnetic_order": "none"}, "notes_on_the_results": {"notes": ["Every transition is moved up by 0.79 eV, which makes the least direct gap 6.14 eV, as in HSE06. That is also its band gap.", "The transition across r²SCAN's least direct gap, at Γ, is allowed: its Kane energy 2|p|²/m is 2.28 eV, as a mean over polarisations (6.8 along a, 0.00 along b and 0.00 along c). Another strong transition lies only 0.04 eV higher, and isn't counted.", "The polarisations' onsets lie close together: their spread, from where one reaches 1 per μm to where all do, is 0.04 eV.", "Up to 13 eV, the mean ε₂, smoothed, has peaks of 2.6 at 7.8 eV, 4.4 at 10.2 eV and 4.4 at 12.2 eV.", "The remaining notes are on the crystal's structure and ground state.", "Only estimates put some other structures of this formula higher, so one may still be lower. They rest partly on a stored DFT result in ABINIT's r²SCAN, shifted by a fit to the scale of our DFT code's r²SCAN, and partly on structures that a learned potential relaxed, and DFT didn't."]}, "run_times": {"this_property": ["Our DFT code, HSE06 single point with band energies (28 atoms, 8 k-points, bands at 4 k-points): 41 s on 16 vCPUs (AMD EPYC).", "Our DFT code, r²SCAN single point with independent-particle optics, 2 runs (28 atoms, 24 k-points): 35 s (1 k-point for the optics, 72 empty bands) and 14 min (127 empty bands) on 4 vCPUs (AMD EPYC).", "Together these used 68 vCPU-minutes."]}}